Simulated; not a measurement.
{"material": "amorphous Si₇₆La₂₄ oxynitride with 48% N", "family": "silicate glasses and oxynitrides", "design": {"base": "Si", "second": "La", "second_percent": 24, "third": null, "third_percent": 0, "fourth": null, "fourth_percent": 0, "nitrogen": 48}, "nominal_atomic_percent": {"La": 9.54, "N": 28.92, "O": 31.33, "Si": 30.21}, "method": "One cell of this glass, which learned potentials quenched from the melt and DFT then relaxed. One cell's values scatter about the glass's. Springs kept the hot anions from pairing. So fast a quench leaves more disorder than a real glass has, and the composition may really crystallise or unmix. VASP then calculated the cells in r²SCAN+rVV10 at one k-point, without spin. A cell counts as relaxed if no force is over 0.15 eV/Å. A learned potential proposes how the ions follow a strain or a field, and directions in which it slides are pinned. That can leave one cell's modulus a fifth too high. The moduli are Voigt's averages, an upper bound. Neighbours are counted within 1.32 times the cation's usual distance to its three nearest anions, and their means are over the cations. The mean bond length averages each kind of bond's median. The formation energy is from the elements' crystals and molecules, whose runs had their own cutoff and k-meshes, with no correction. The electrons' responses are plain r²SCAN's. The spectrum is of independent electrons on a finer mesh, with the empty bands raised by HSE06's shift. Tauc's line is fitted where α is 30,000 to 200,000 per cm, and no gap is given where it ends well below the cells' lowest transitions. The index is at 633 nm, from ε∞ in a finite field, with that spectrum's dispersion.", "check_against_measurements": {"summary": "Against measurements on dense films and bulk glasses of oxides and oxynitrides, this method's mean error, and its root-mean-square error in a change, were: density 1% low and 5% (45 cases); Young's modulus 18% low and 21% (29 cases); index 1% high and 3% (34 cases); dielectric constant κ 3% low and 37% (76 cases); Tauc gap 13% low and 23% (31 cases, and 1 with no value). Over amorphous materials of all sorts, they were 1% high and 2% for 50 bond lengths, and 1% high and 13% for 53 coordination numbers. No formation energy or thermal conductivity was compared.", "properties": {"density": {"bar": "met", "least_change_taken_as_resolved": "12%"}, "Young's modulus": {"bar": "missed, with an error in a change of 21% (23% among films), against a bar of 11% and 64% for predicting no change", "least_change_taken_as_resolved": "26%"}, "refractive index": {"bar": "missed, with an error in a change of 4.1% among films, against a bar of 3.5% and 19% for predicting no change", "least_change_taken_as_resolved": "7%"}, "dielectric constant κ": {"bar": "missed, with an error in a change of 37% (45% among films), against a bar of 15% and 90% for predicting no change", "least_change_taken_as_resolved": "57%"}, "Tauc gap": {"bar": "missed, with an error in a change of 23%, against a bar of 9% and 39% for predicting no change", "least_change_taken_as_resolved": "26%"}, "mean bond length": {"bar": "missed, with an error in a change of 2.7% among films, against a bar of 2% and 22% for predicting no change", "least_change_taken_as_resolved": "4%"}, "mean coordination number": {"bar": "missed, with an error in a change of 13% (15% among films), against a bar of 10% and 69% for predicting no change", "least_change_taken_as_resolved": "17%"}}}, "atoms_in_the_cell": {"La": 9, "N": 29, "O": 32, "Si": 31}, "density_g_per_cm3": 3.708, "youngs_modulus_gpa": 122.349, "mean_coordination": 4.575, "mean_bond_length_angstrom": 1.968, "formation_energy_ev_per_atom": -2.215, "bulk_modulus_gpa": 101.411, "shear_modulus_gpa": 47.097, "failures": [], "structure_from_the_learned_potential": {"cubic_cell_side_angstrom": 11.099, "positions_angstrom": {"La": [[1.715, 2.254, 2.118], [2.981, 2.022, 6.125], [6.228, 3.057, 8.999], [10.302, 10.085, 5.556], [3.161, 0.124, 10.329], [6.336, 10.032, 4.994], [5.794, 7.645, 1.66], [10.666, 9.504, 10.127], [2.92, 7.619, 3.825]], "N": [[4.416, 5.79, 2.776], [7.109, 2.303, 3.145], [4.392, 6.014, 8.258], [6.876, 5.102, 4.153], [4.957, 10.315, 9.15], [6.205, 4.445, 6.85], [8.404, 0.386, 1.728], [8.119, 2.917, 5.605], [2.357, 4.506, 6.647], [8.893, 6.899, 8.025], [10.985, 1.073, 1.018], [2.583, 4.29, 1.227], [5.233, 3.338, 1.843], [6.68, 5.634, 9.154], [8.252, 4.123, 1.54], [6.873, 2.098, 0.078], [8.936, 0.475, 10.106], [0.608, 6.355, 5.291], [7.64, 9.365, 8.78], [0.044, 8.376, 7.295], [9.744, 5.078, 3.616], [0.515, 0.934, 9.469], [5.576, 7.876, 10.358], [5.034, 3.419, 4.689], [6.902, 9.274, 2.951], [10.639, 3.837, 5.904], [6.838, 10.18, 0.217], [9.88, 2.033, 3.58], [6.941, 0.903, 8.053]], "O": [[10.996, 4.683, 0.954], [2.601, 7.314, 6.678], [0.187, 5.635, 7.831], [2.002, 9.245, 10.473], [3.972, 9.702, 3.813], [9.182, 9.013, 1.255], [8.626, 4.223, 8.041], [9.795, 2.964, 10.584], [1.733, 6.641, 0.215], [10.265, 7.84, 3.493], [9.083, 5.414, 10.368], [4.954, 0.921, 3.502], [0.843, 0.747, 6.68], [10.813, 7.411, 9.778], [1.045, 6.232, 2.666], [4.825, 5.411, 0.038], [8.289, 8.977, 6.173], [6.47, 7.393, 7.047], [7.788, 6.643, 2.153], [9.87, 2.149, 7.734], [3.205, 0.277, 1.629], [0.625, 8.731, 1.405], [4.306, 1.7, 8.488], [9.724, 10.838, 7.808], [0.996, 3.6, 3.759], [10.463, 10.427, 3.054], [1.307, 8.92, 5.007], [4.353, 6.038, 5.419], [3.261, 8.255, 1.585], [2.472, 0.937, 4.03], [8.232, 0.308, 4.829], [4.721, 0.259, 6.44]], "Si": [[10.38, 1.446, 10.561], [10.601, 7.074, 8.229], [3.583, 0.044, 3.21], [5.223, 6.348, 9.821], [6.973, 2.98, 1.509], [9.296, 3.343, 6.832], [5.437, 2.461, 3.329], [10.899, 6.329, 3.779], [7.667, 0.638, 0.173], [1.338, 5.421, 1.213], [8.221, 11.035, 8.581], [10.955, 0.969, 7.92], [6.727, 3.896, 5.398], [1.115, 7.802, 6.167], [9.516, 4.303, 0.353], [5.097, 5.155, 4.18], [7.762, 9.89, 1.711], [4.207, 4.694, 1.441], [3.367, 5.853, 6.865], [5.278, 0.4, 7.973], [8.29, 1.813, 4.269], [0.735, 4.987, 6.415], [2.012, 8.19, 0.601], [10.549, 3.582, 4.168], [8.135, 5.297, 2.903], [8.36, 5.583, 8.948], [6.196, 9.367, 9.869], [7.865, 8.176, 7.504], [9.939, 0.78, 2.302], [10.411, 8.938, 2.314], [5.983, 5.9, 7.559]]}}, "structure_relaxed_by_dft": {"cubic_cell_side_angstrom": 11.082, "positions_angstrom": {"La": [[1.709, 2.238, 2.115], [2.961, 2.013, 6.12], [6.272, 3.063, 8.981], [10.287, 10.076, 5.537], [3.168, 0.111, 10.314], [6.323, 9.995, 4.995], [5.766, 7.651, 1.64], [10.633, 9.486, 10.1], [2.912, 7.594, 3.843]], "N": [[4.402, 5.787, 2.772], [7.094, 2.304, 3.145], [4.385, 6.02, 8.239], [6.869, 5.107, 4.151], [4.959, 10.311, 9.132], [6.198, 4.442, 6.846], [8.379, 0.38, 1.736], [8.104, 2.915, 5.606], [2.363, 4.5, 6.614], [8.889, 6.897, 8.011], [10.956, 1.075, 1.017], [2.572, 4.272, 1.226], [5.212, 3.326, 1.842], [6.671, 5.641, 9.138], [8.236, 4.111, 1.538], [6.863, 2.095, 0.071], [8.92, 0.468, 10.095], [0.601, 6.354, 5.287], [7.623, 9.353, 8.762], [0.058, 8.376, 7.31], [9.727, 5.071, 3.609], [0.516, 0.929, 9.462], [5.55, 7.869, 10.34], [5.017, 3.42, 4.688], [6.897, 9.236, 2.964], [10.627, 3.83, 5.893], [6.816, 10.157, 0.225], [9.864, 2.031, 3.577], [6.944, 0.906, 8.03]], "O": [[10.973, 4.672, 0.957], [2.609, 7.32, 6.64], [0.196, 5.621, 7.824], [2.006, 9.22, 10.449], [3.983, 9.664, 3.817], [9.164, 8.997, 1.246], [8.617, 4.227, 8.031], [9.773, 2.965, 10.551], [1.726, 6.62, 0.203], [10.238, 7.83, 3.487], [9.063, 5.413, 10.359], [4.967, 0.904, 3.516], [0.838, 0.754, 6.663], [10.794, 7.392, 9.782], [1.041, 6.232, 2.66], [4.812, 5.401, 0.041], [8.305, 8.964, 6.158], [6.463, 7.397, 7.022], [7.764, 6.63, 2.121], [9.856, 2.148, 7.732], [3.217, 0.255, 1.634], [0.619, 8.72, 1.394], [4.322, 1.721, 8.462], [9.719, 10.818, 7.801], [1.005, 3.595, 3.75], [10.447, 10.411, 3.044], [1.286, 8.916, 4.991], [4.363, 6.038, 5.411], [3.242, 8.231, 1.594], [2.484, 0.928, 4.03], [8.211, 0.305, 4.829], [4.728, 0.246, 6.422]], "Si": [[10.36, 1.448, 10.546], [10.599, 7.062, 8.225], [3.598, 0.03, 3.217], [5.205, 6.339, 9.803], [6.956, 2.968, 1.51], [9.286, 3.341, 6.825], [5.425, 2.455, 3.334], [10.875, 6.322, 3.781], [7.646, 0.631, 0.179], [1.329, 5.408, 1.212], [8.212, 11.014, 8.568], [10.939, 0.968, 7.914], [6.72, 3.9, 5.397], [1.107, 7.804, 6.165], [9.495, 4.295, 0.357], [5.097, 5.15, 4.164], [7.745, 9.866, 1.719], [4.196, 4.687, 1.444], [3.364, 5.853, 6.849], [5.285, 0.409, 7.954], [8.275, 1.811, 4.269], [0.739, 4.979, 6.401], [1.999, 8.17, 0.6], [10.534, 3.575, 4.157], [8.118, 5.296, 2.896], [8.351, 5.59, 8.937], [6.185, 9.352, 9.854], [7.866, 8.168, 7.491], [9.917, 0.785, 2.301], [10.392, 8.924, 2.305], [5.974, 5.905, 7.537]]}}, "run_times": ["melt and quench on the learned potential PET-MAD-S 1.6 (with VASP's single points, to correct its pressure), 6 runs (98 to 103 atoms): 7,212 to 9,816 s each on 4 vCPUs (AMD EPYC).", "r²SCAN+rVV10 relaxation in VASP, 6 runs (98 to 103 atoms): 271 to 1,321 s each on 16 vCPUs (AMD EPYC, Intel Xeon).", "r²SCAN response to a field in VASP, 4 runs (98 to 103 atoms): 1,676 to 3,216 s each on 16 vCPUs (AMD EPYC, Intel Xeon).", "r²SCAN+rVV10 force constants in VASP, 4 runs (98 to 103 atoms): 566 to 1,029 s each on 16 vCPUs (AMD EPYC).", "r²SCAN+rVV10 elastic constants in VASP, 6 runs (98 to 103 atoms): 968 to 1,828 s each on 16 vCPUs (AMD EPYC, Intel Xeon).", "HSE06 levels in VASP, 4 runs (98 to 103 atoms): 188 to 272 s each on 16 vCPUs (AMD EPYC, Intel Xeon).", "r²SCAN optical spectrum in VASP, 4 runs (98 to 103 atoms): 572 to 722 s each on 16 vCPUs (AMD EPYC, Intel Xeon)."]}